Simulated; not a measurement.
{"formula": "Ca3Pt", "space_group": "Cmcm", "property": "one free layer's structure and bands, and the energy to peel it off the crystal", "method": {"name": "r²SCAN+rVV10", "program": "dft", "known_error": "In our tests its exfoliation energies lay within the wide scatter of measurements for three crystals and 35% under the one measurement for a fourth, and of gapless layers only graphene has been compared, whose work function it put 0.3 eV too low."}, "notes": ["The layer's values leave out spin–orbit coupling.", "The layer was relaxed with about 14 Å of vacuum between its images, keeping its symmetry, and wasn't tested for distortions or unstable vibrations. Its cell is converged to about 0.3% by its stress, with any steps made between relaxations in fixed cells.", "The space group and the ground state are the bulk crystal's, as are the sizes of the errors in the later notes, though their warnings about the method hold for the layer too."], "caution": "Some of these results are doubtful; see the notes after them.", "structure": {"free_layer": {"layer_group_in_its_standard_setting": "pmmn", "cell": {"a": 4.074, "b": 9.272, "gamma": 90.0}, "columns": ["element", "x", "y", "height_Å"], "atoms": [["Ca", 0.75, 0.25, -2.189], ["Ca", 0.25, 0.5695, -1.235], ["Ca", 0.25, 0.9305, -1.235], ["Ca", 0.75, 0.0695, 1.235], ["Ca", 0.75, 0.4305, 1.235], ["Ca", 0.25, 0.75, 2.189], ["Pt", 0.25, 0.25, -0.206], ["Pt", 0.75, 0.75, 0.206]], "relaxed_in": "r²SCAN+rVV10"}, "bulk_crystal": {"cell": {"a": 4.107, "b": 12.71, "c": 9.26}, "sites": [["Ca", "4c", 0, 0.0787, 0.25], ["Ca", "8f", 0, 0.349, 0.0658], ["Pt", "4c", 0, 0.7429, 0.25]], "relaxed_in": "r²SCAN+rVV10", "starting_structure": "a calculated one from the Alexandria database"}}, "values": {"exfoliation_energy_meV_per_Å2": 58.3, "exfoliation_energy_meV_per_atom": 277, "layer_band_gap_eV": 0.0, "layer_states_at_fermi_level_per_eV_per_atom": 0.53, "layer_work_function_eV": 2.82, "layer_magnetic_order": "none", "layer_thickness_between_outermost_nuclei_Å": 4.38, "layer_strain_when_freed_percent": {"least": -0.8, "greatest": 0.1}, "layer_spacing_in_the_crystal_Å": 6.35, "shortest_contact_between_layers_Å": 3.96}, "ground_state": {"method": "r²SCAN+rVV10", "program": "dft", "energy_above_hull_meV_per_atom": 11, "magnetic_order": "none"}, "notes_on_the_results": {"notes": ["The shortest contact between the crystal's layers is Ca–Ca, which may be partly a chemical bond, unlike those in the van der Waals crystals of our tests.", "The remaining notes are on the crystal's structure and ground state.", "Another structure of this formula, one built by analogy with a form of Ca₃Pd, in space group Pnma, lies 6 meV per atom below the crystal."]}, "run_times": {"this_property": ["r²SCAN+rVV10 single point, 13 runs (8 atoms): from 23 s to 52 s (both of those: 924 k-points) on 16 vCPUs (AMD EPYC), summing to 7.4 min.", "r²SCAN+rVV10 single point, 2 runs (8 atoms, 84 k-points, cell with vacuum): 19 to 20 s each on 4 vCPUs (AMD EPYC).", "r²SCAN+rVV10 relaxation in a fixed cell, 4 runs (8 atoms, 84 k-points, cell with vacuum): from 14 s (4 steps) to 18 s (3 steps) on 16 vCPUs (AMD EPYC), summing to 67 s.", "r²SCAN+rVV10 single point with band energies (8 atoms, 84 k-points, bands at 84 k-points, cell with vacuum): 26 s on 16 vCPUs (AMD EPYC).", "Together these used 2.4 vCPU-hours."]}}